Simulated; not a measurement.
{"molecule": "MgCp(OtBu)", "what": "The cross section and rate for the ionisation of (tert-butoxo)(cyclopentadienyl)magnesium by electrons, with its polarisability, in the gas", "formula": "C9H14MgO", "ligands": {"Cp": "cyclopentadienyl", "OtBu": "tert-butoxo"}, "about": "Each species is calculated as one molecule in vacuum, in its lowest form found. Molecules are chosen to fill series, and some have never been made.", "series": ["The ions of Mg(OtBu)X, in the gas", "The ions of MgCpX, in the gas"], "method": {"structure": "The lowest form found of the neutral, a singlet, from starts that the learned potential OrbMol-v2 proposed. It was relaxed in ωB97X-D3(BJ), in PySCF.", "cross_section": "The binary-encounter-Bethe (BEB) model of Kim and Rudd (Phys. Rev. A 50, 3954), a formula with no fitted constant, on the binding and kinetic energies of Hartree–Fock orbitals from PySCF 2.15.1. Those are in def2-TZVP. The level with the largest share (76%) of the orbital that ωB97X-D3(BJ)'s ion lacks is moved to ωB97M-V's vertical ionisation energy, as is any that lies above that, and the others keep Hartree–Fock's energies, which are often too deep. The rates depend strongly on those levels, so they're rougher than the peak. It's the total over all the ions that a collision gives, but leaves out excitation followed by autoionisation. Orbitals of like energies are listed together. Atoms beyond Ne have that basis uncontracted, and SBKJC core potentials, after Huo and Kim (Chem. Phys. Lett. 319, 576). Ionisation from those cores is left out.", "on_G₀W₀'s_levels": "The same sum, on ωB97X-D3(BJ)'s orbitals in that basis, with their binding energies from PySCF's G₀W₀ (density-fitted, by analytic continuation), and with no level moved. Each estimates a band of the photoelectron spectrum, without spin–orbit coupling, though beyond about 20 eV a real band often breaks up into satellites. Levels that DFT puts deeper than 40 eV only keep DFT's energies, and are marked so. A level's make-up is Löwdin's, in the free atoms' orbitals.", "dipole_and_polarisability": "ωB97M-V without its VV10 term, in PySCF, with all electrons in x2c-TZVPPall and diffuse functions. The polarisability is the electronic part alone, from the dipole in small static fields."}, "checks_against_measurements": ["On 13 measured peak cross sections of main-group molecules (etchants, CO2 and halides of Si, Ga, Ge and Sn), BEB on Hartree–Fock's levels is off by a mean of 1.54 Å² (20.6%), and it misses the limits that were set beforehand (20% in values, 50% in their differences, and 85% of those with the right sign). Its mean signed error is -9.8%, and its largest is 3.71 Å². Its differences between related molecules are 38% off, and 10 of the 11 that are clearly not zero have the right sign. On those 13, BEB on G₀W₀'s levels is off by 22.7%, and misses the limits too. On 7 more (alcohols, oxides of nitrogen and C2H2), which are too few to judge, the two are off by 12.5% and 20.6%, or 16.1% and 19.5% with a rough value for SiMe4.", "The rates, and the cross sections away from the peak, aren't checked.", "On 240 measured photoelectron bands up to 20 eV, of 50 small closed-shell molecules with no metal (matched in order), G₀W₀ is off by a mean of 0.24 eV (1.6%) and at most 1.0 eV, which passes the limit of 3% that was set beforehand. On 58 measured first bands of closed shells, many with heavy atoms, G₀W₀ is off by a mean of 0.15 eV (1.3%) and at most 0.5 eV, which passes the limit of 3% that was set beforehand. Radicals' aren't checked.", "On 16 measured polarisabilities (of hydrides, halides, three metallocenes and OsO4), ωB97M-V is off by a mean of 0.31 Å³ (3.6%), which passes the limit of 6% that was set beforehand, as do its trends. It had no case like this one, so this counts as unchecked."], "vertical_ionisation_energy_eV": {"ωB97M-V": 8.78, "PBE0-D3(BJ)": 8.29, "r²SCAN-D4": 8.04, "B2GP-PLYP-D3(BJ)": 8.88}, "Hartree–Fock_orbitals_[binding_eV,kinetic_eV,electrons]": [[9.0, 28.3, 4], [10.5, 51.0, 4, "moved to the ionisation energy"], [12.8, 36.0, 4], [13.4, 28.3, 2], [13.6, 39.7, 2], [14.4, 28.1, 4], [14.5, 36.6, 4], [15.0, 22.9, 2], [15.2, 34.1, 4], [16.1, 29.3, 4], [16.5, 33.3, 2], [19.4, 25.8, 2], [19.8, 42.5, 2], [20.3, 35.5, 4], [24.8, 34.7, 4], [26.3, 41.0, 4], [27.8, 41.9, 2], [32.1, 37.4, 2], [34.5, 66.4, 2], [305.5, 435.9, 18], [557.0, 794.4, 2]], "BEB_cross_section_Å²": {"10 eV": 0.674, "12 eV": 1.95, "15 eV": 4.2, "20 eV": 9.64, "30 eV": 17.7, "50 eV": 24.5, "70 eV": 25.9, "100 eV": 25.2, "200 eV": 19.9, "500 eV": 11.7, "1000 eV": 7.05}, "its_peak": {"eV": 74, "Å²": 25.9}, "BEB_rate_coefficient_for_Maxwellian_electrons_m³_per_s": {"kT = 2 eV": {"value": 9.6e-16, "with_the_methods'_highest_and_lowest_ionisation_energies": [9.3e-16, 1.2e-15]}, "kT = 3 eV": {"value": 6.5e-15, "with_the_methods'_highest_and_lowest_ionisation_energies": [6.4e-15, 7.5e-15]}, "kT = 5 eV": {"value": 3.7e-14, "with_the_methods'_highest_and_lowest_ionisation_energies": [3.7e-14, 4.1e-14]}, "kT = 10 eV": {"value": 1.8e-13, "with_the_methods'_highest_and_lowest_ionisation_energies": [1.8e-13, 1.9e-13]}}, "on_G₀W₀'s_levels": {"G₀W₀_levels_[binding_eV,kinetic_eV,electrons,make-up]": [[9.0, 43.2, 4, "61% C 2p, 34% O 2p"], [9.3, 41.1, 4, "58% C 2p, 36% O 2p"], [11.9, 35.6, 4, "58% C 2p, 28% H 1s"], [12.7, 29.0, 2, "56% C 2p, 42% H 1s"], [12.7, 41.3, 2, "43% C 2p, 30% O 2p"], [13.3, 37.1, 4, "78% C 2p"], [13.6, 28.2, 4, "58% C 2p, 34% H 1s"], [13.7, 24.2, 2, "91% C 2p"], [13.9, 35.1, 4, "70% C 2p, 27% H 1s"], [14.9, 28.8, 4, "65% C 2p, 23% H 1s"], [15.3, 33.5, 2, "52% C 2p"], [17.7, 26.7, 2, "56% C 2p, 30% H 1s"], [17.8, 43.4, 2, "26% C 2p, 22% H 1s"], [18.2, 36.3, 4, "48% C 2p, 25% C 2s"], [21.9, 35.5, 4, "47% C 2s, 33% H 1s"], [22.6, 41.7, 4, "56% C 2s, 30% C 2p"], [24.1, 44.1, 2, "47% C 2s"], [27.1, 38.0, 2, "64% C 2s, 25% C 2p"], [29.1, 65.3, 2, "58% O 2s, 21% C 2s"], [279.5, 435.5, 18, "99% C 1s", "DFT's"], [520.9, 793.8, 2, "100% O 1s", "DFT's"]], "BEB_cross_section_Å²": {"10 eV": 0.472, "12 eV": 1.61, "15 eV": 4.54, "20 eV": 10.8, "30 eV": 19.7, "50 eV": 26.9, "70 eV": 28.3, "100 eV": 27.4, "200 eV": 21.6, "500 eV": 12.6, "1000 eV": 7.59}, "its_peak": {"eV": 72, "Å²": 28.3}, "BEB_rate_coefficient_for_Maxwellian_electrons_m³_per_s": {"kT = 2 eV": 8.9e-16, "kT = 3 eV": 6.5e-15, "kT = 5 eV": 4e-14, "kT = 10 eV": 2e-13}, "agreement": "Its first level, at 8.95 eV, is 2% above ωB97M-V's vertical ionisation energy. Its peak is 9% above that on Hartree–Fock's levels, and its rate at kT = 3 eV is 1% above theirs."}, "in_ωB97M-V": {"dipole_moment_D": 1.26, "mean_polarisability_Å³": 18.8}, "atoms_in_ωB97X-D3(BJ)_Å": "Mg 0.000 0.000 0.000; C -1.927 0.544 1.135; C -0.902 1.436 1.557; C -0.498 2.207 0.431; C -1.274 1.791 -0.687; C -2.157 0.764 -0.252; H -2.461 -0.166 1.769; H -0.512 1.530 2.572; H 0.256 2.995 0.431; H -1.219 2.205 -1.695; H -2.898 0.252 -0.868; C 3.519 -1.766 -0.034; C 2.209 -2.138 -0.743; C 1.763 -3.542 -0.312; C 2.411 -2.100 -2.265; O 1.221 -1.217 -0.390; H 3.372 -1.777 1.058; H 4.332 -2.469 -0.283; H 3.834 -0.753 -0.331; H 1.601 -3.568 0.777; H 2.514 -4.307 -0.571; H 0.814 -3.805 -0.808; H 3.185 -2.814 -2.593; H 1.468 -2.350 -2.777; H 2.717 -1.089 -2.580", "run_times": ["ωB97X-D3(BJ) relaxations of a neutral species, with its vibrations, and its single points in four functionals and with spin–orbit coupling, and its ions at that structure, its Hartree–Fock orbitals and its dipole in small fields, in PySCF (25 atoms): 864 s on 16 vCPUs (AMD EPYC).", "ωB97X-D3(BJ) single points of a neutral and its cation, with the neutral's Hartree–Fock orbitals and G0W0 levels, in PySCF (25 atoms): 170 s on 16 vCPUs (Intel Xeon)."]}